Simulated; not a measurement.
{"formula": "C14H15FeNO2", "space_group": "P2_1", "property": "Bader charges", "method": {"name": "r²SCAN+rVV10, with Bader's analysis of the density", "program": "our DFT code", "known_error": "In our tests on over 100 crystals, our DFT code's and VASP's mean charges of an element differed by 0.01 e in the median, and by about 0.3 e at most, in perchlorates, where our DFT code's match a calculation with all the electrons."}, "notes": ["Sites are numbered by element in the order of the structure's list, and are given only where an element's atoms differ by 0.05 e or more.", "A Bader charge is not an oxidation state: in a salt it's usually smaller, and in an alloy it also counts how the atoms share the space.", "Our own script averages the atoms' charges, and gives any maximum of the density on a bond between two like atoms of a non-metal or metalloid to those atoms.", "The remaining notes are on the crystal's structure and ground state.", "In a crystal of molecules, the gap in r²SCAN+rVV10 was typically 35 to 45% narrower than by G₀W₀ in our tests."], "values": {"mean_charges_e": {"N": -1.25, "H": 0.11, "Fe": 0.84, "C": 0.08, "O": -1.16}, "charges_of_unlike_sites_e": {"H1": 0.02, "H2": 0.07, "H3": 0.09, "H4": 0.61, "H5": 0.08, "H6": 0.13, "H7": 0.0, "H8": 0.06, "H9": 0.07, "H10": 0.09, "H11": 0.08, "H12": 0.08, "H13": 0.1, "H14": 0.05, "H15": 0.09, "C1": -0.16, "C2": -0.15, "C3": 0.55, "C4": -0.16, "C5": -0.15, "C6": -0.1, "C7": -0.14, "C8": 0.33, "C9": 1.31, "C10": -0.15, "C11": -0.16, "C12": -0.15, "C13": 0.4, "C14": -0.16, "O1": -1.19, "O2": -1.12}, "mean_basin_volumes_Å3": {"N": 15.6, "H": 6.1, "Fe": 10.2, "C": 9.7, "O": 14.4}}, "structure": {"cell": {"a": 5.668, "b": 7.367, "c": 13.7, "beta": 91.76}, "sites": [["N", "2a", 0.0998, -0.0004, 0.0376], ["H", "2a", 0.0541, 0.442, 0.1436], ["H", "2a", -0.0011, 0.0942, 0.4858], ["H", "2a", -0.0032, 0.2872, 0.3184], ["H", "2a", 0.0927, 0.6694, 0.9075], ["H", "2a", 0.1673, 0.2425, 0.6238], ["H", "2a", 0.1891, 0.436, 0.792], ["H", "2a", 0.2128, 0.9791, 0.7963], ["H", "2a", 0.215, 0.1817, 0.9307], ["H", "2a", 0.2689, 0.5951, 0.3941], ["H", "2a", 0.3042, 0.5481, 0.6387], ["H", "2a", 0.4296, 0.943, 0.5122], ["H", "2a", 0.3941, 0.6039, 0.0122], ["H", "2a", 0.4296, 0.2553, 0.2415], ["H", "2a", 0.4353, 0.3872, 0.0696], ["H", "2a", 0.5144, 0.6969, 0.2379], ["Fe", "2a", 0.223, 0.9517, 0.3257], ["C", "2a", 0.0284, 0.2546, 0.6757], ["C", "2a", 0.0414, 0.3571, 0.7638], ["C", "2a", 0.1379, 0.925, 0.8632], ["C", "2a", 0.1476, 0.1139, 0.4396], ["C", "2a", 0.1463, 0.2164, 0.351], ["C", "2a", 0.182, 0.8416, 0.1909], ["C", "2a", 0.2021, 0.6769, 0.3341], ["C", "2a", 0.233, 0.0381, 0.9495], ["C", "2a", 0.2431, 0.9213, 0.0985], ["C", "2a", 0.3334, 0.7307, 0.2521], ["C", "2a", 0.3762, 0.0344, 0.4537], ["C", "2a", 0.3742, 0.2005, 0.3104], ["C", "2a", 0.4891, 0.988, 0.9787], ["C", "2a", 0.4837, 0.5885, 0.6263], ["O", "2a", 0.2043, 0.7408, 0.8693], ["O", "2a", 0.4701, 0.9033, 0.074]], "relaxed_in": "r²SCAN+rVV10", "starting_structure": "a measured one from the Crystallography Open Database"}, "ground_state": {"method": "r²SCAN+rVV10", "program": "our DFT code", "energy_above_hull_meV_per_atom": 223, "magnetic_order": "none"}, "run_times": {"this_property": ["Our DFT code, r²SCAN+rVV10 single point with Bader charges (66 atoms, 72 k-points): 32 s on 16 vCPUs (AMD EPYC)."]}}